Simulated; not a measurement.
{"formula": "Sr2RhSi", "space_group": "R3m", "property": "relaxed structure and formation energy", "method": {"name": "r²SCAN+rVV10", "program": "dft", "known_error": "On layered crystals in our tests, it missed measured formation enthalpies by 0.08 eV per atom and volumes by 1.9% on average. Its competing phases and elements may have used any of our builds. Put on one zero, their energies agreed within 0.13 meV per atom in nine of ten, but about one magnetic run in fifty ended in another state."}, "notes": ["A learned potential took the relaxation's first steps, and DFT finished it. No distortion of lower symmetry was looked for, except any that an order of spins or orbitals brings, so the crystal may be unstable against one.", "The hull is built from a list of measured and predicted phases of these elements, in the same method. Most of those were relaxed by a learned potential and then loosely by DFT, which in a few left the potential's cell as it was.", "In our tests the cohesive energies of 22 transition metals missed by 0.4 eV per atom on average, and a compound carries its elements' errors in proportion.", "The states at the Fermi level are averaged over about 0.1 eV.", "A label such as Sr1 counts that element's sites, in the structure's order.", "Our list of phases has no other structure of this formula, so none was compared."], "structure": {"cell": {"a": 4.162, "c": 24.931}, "sites": [["Sr", "3a", 0, 0, 0], ["Sr", "3a", 0, 0, 0.1717], ["Rh", "3a", 0, 0, 0.4191], ["Si", "3a", 0, 0, 0.7525]], "relaxed_in": "r²SCAN+rVV10", "before_relaxation": {"source": "a calculated one from the Alexandria database", "space_group": "R3m", "cell": {"a": 4.192, "c": 24.903}, "sites": [["Sr", "3a", 0, 0, 0], ["Sr", "3a", 0, 0, 0.1731], ["Rh", "3a", 0, 0, 0.4197], ["Si", "3a", 0, 0, 0.7532]]}}, "values": {"formation_energy_eV_per_atom": -0.57, "energy_above_hull_meV_per_atom": 54, "cohesive_energy_eV_per_atom": 4.2, "band_gap_eV": 0.0, "states_at_fermi_level_per_eV_per_atom": 0.8, "unenhanced_sommerfeld_coefficient_mJ_per_K2_per_mol_of_atoms": 1.88, "density_g_per_cm3": 4.08, "volume_Å3_per_atom": 31.17, "magnetic_order": "none", "dimensions_of_bonding": 2, "is_polar": true, "nearest_neighbours_Å": {"Rh–Si": 2.4, "Sr–Rh": 3.22, "Sr–Si": 3.22}, "neighbours": {"Sr1": "3 Rh at 3.22 Å, 3 Si at 3.22 Å and 7 Sr (6 at 4.16 and 1 at 4.28 Å)", "Sr2": "3 Si at 3.22 Å, 3 Rh at 3.22 Å and 7 Sr (6 at 4.16 and 1 at 4.28 Å)", "Rh": "3 Si at 2.40 Å and 6 Sr at 3.22 Å", "Si": "3 Rh at 2.40 Å and 6 Sr at 3.22 Å"}, "lowest_mixture_of_other_formulas": [{"formula": "SrRhSi", "space_group": "P4/nmm", "share_of_atoms": 0.75, "formation_energy_eV_per_atom": -0.832, "structure_is_from": "OQMD"}, {"formula": "Sr", "share_of_atoms": 0.25}], "energy_above_that_mixture_meV_per_atom": 54}, "notes_on_the_results": {"notes": ["The strongest bonds, judged by their lengths, form layers, and the shortest contact between those is Sr–Sr at 4.69 Å.", "The formation energy is relative to fcc Sr (ferromagnetic in r²SCAN+rVV10, unlike the real metal; the moments lower that metal by about 8 meV per Sr atom), fcc Rh and diamond Si.", "The relaxed crystal is itself among the listed phases, one from Alexandria.", "No lower state came from starting with parallel or opposed spins."]}, "run_times": {"relaxation_and_ground_state": ["The learned potential PET-MAD, first guess at the structure, which DFT may not use (4 atoms): 9 s on 4 vCPUs (AMD EPYC).", "r²SCAN+rVV10 single point, 6 runs: from 8 s (4 atoms, 338 k-points, light settings) to 16 s (8 atoms, 169 k-points, spin-polarised, light settings) on 4 vCPUs (AMD EPYC), summing to 68 s.", "r²SCAN+rVV10 single point, 2 runs (8 atoms, 196 k-points, spin-polarised, light settings): 10 s each on 16 vCPUs (AMD EPYC).", "r²SCAN+rVV10 relaxation (4 atoms, 392 k-points, 6 steps): 18 s on 4 vCPUs (AMD EPYC).", "r²SCAN+rVV10 relaxation (4 atoms, 2,048 k-points, 5 steps): 20 s on 16 vCPUs (AMD EPYC).", "r²SCAN+rVV10 single point with band energies (4 atoms, 432 k-points, bands at 213 k-points): 15 s on 4 vCPUs (AMD EPYC).", "Together these used 18 vCPU-minutes."]}}